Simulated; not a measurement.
{"formula": "Ir3Cu2", "space_group": "R-3m", "property": "orbital make-up of the electronic states", "method": {"name": "r²SCAN, with Löwdin's projections of the states", "program": "our DFT code", "known_error": "In our tests on 61 crystals, our DFT code and VASP agreed within 0.05 eV on a centre and 1 point on a share nine times in ten, but another choice of orbitals often changes a share by 10 to 60% of itself, and typically moves a centre by 0.1 eV, or by 0.3 for an early metal's d and 0.7 for a metal's p."}, "notes": ["Our DFT code projects the states on free atoms' orbitals, made orthogonal by Löwdin's method, and our own script averages over energy, so counts and shares are approximate.", "A shell's centre is the mean energy of the middle 80% of its filled states, over all its element's atoms, and its marks are the means around their 10% and 90% points. Its count includes its share of the bonds, so a formally empty shell has one too.", "Energies are from the Fermi level, and states are counted down to −12 eV. A shell may have gaps between its marks, so its centre is a mean and needn't be a level. Weight in a distant band can pull a mark far out, and the centre too.", "Densities of states are of both spins, and are converged to about 5%, except beside narrow peaks and in dips. Those at the Fermi level are averaged over about 0.1 eV, so beside a steep edge they take in its tail.", "The rest of the states lies in shells that aren't named, such as most elements' outer s, or in no orbital, as between the atoms. Most metals' empty p shells aren't projected on, so their neighbours' counts and shares take in part of that weight.", "These states are calculated without spin–orbit coupling, which would split Ir 5d.", "The remaining notes are on the crystal's structure and ground state.", "The magnetic orders were compared without spin–orbit coupling, which is strong on Ir, and can change which is lowest."], "caution": "The crystal's structure or ground state is in some doubt; see the notes after the results.", "values": {"filled_shells": {"Ir 5d": {"electrons_per_atom": 7.9, "centre_eV": -3.64, "lower_mark_eV": -6.6, "upper_mark_eV": -0.7}, "Cu 3d": {"electrons_per_atom": 9.7, "centre_eV": -2.88, "lower_mark_eV": -4.6, "upper_mark_eV": -1.5}}, "states_at_the_fermi_level_per_eV_per_atom": 0.77, "mean_states_per_eV_per_atom_in_ranges_from_the_fermi_level": {"−1.5 to 0 eV": 1.01, "−0.3 to 0 eV": 0.78, "0 to 0.3 eV": 0.84, "0 to 1.5 eV": 0.62}, "shares_at_the_fermi_level_percent": {"Ir 5d": 77, "Cu 3d": 14, "the rest": 8}, "states_at_the_fermi_level_per_eV_per_atom_of_its_element": {"Ir 5d": 0.99, "Cu 3d": 0.28}}, "structure": {"cell": {"a": 2.686, "c": 32.04}, "sites": [["Ir", "3a", 0, 0, 0], ["Ir", "6c", 0, 0, 0.2007], ["Cu", "6c", 0, 0, 0.3993]], "relaxed_in": "r²SCAN", "starting_structure": "a calculated one from the Alexandria database"}, "ground_state": {"method": "r²SCAN", "program": "our DFT code", "energy_above_hull_meV_per_atom": 73, "magnetic_order": "antiferromagnetic", "kind_of_order_is_decided_in_this_method": false}, "notes_on_the_results": {"notes": ["Within 1.5 eV of the Fermi level the density of states, per eV and atom and averaged over about 0.1 eV, is highest (1.22) at −0.85 eV. Within 1.5 eV of the Fermi level it is lowest (0.34) at +1.45 eV.", "The remaining notes are on the crystal's structure and ground state.", "The magnetic order is undecided, since the lowest states are too close to rank with confidence. DFT often gives a metal weak moments that the real one lacks, so this one's may not be real."]}, "run_times": {"this_property": ["Our DFT code, r²SCAN single point with density of states (10 atoms, 15×15×15 k-mesh, 28×28×28 k-mesh for the density of states, spin-polarised): 4.1 min on 16 vCPUs (Intel Xeon)."]}}